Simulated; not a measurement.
{"formula": "NH4La(SO4)2", "space_group": "P2_1/m", "property": "orbital make-up of the electronic states", "method": {"name": "r²SCAN, with Löwdin's projections of the states", "program": "our DFT code", "known_error": "In our tests on 61 crystals, our DFT code and VASP agreed within 0.05 eV on a centre and 1 point on a share nine times in ten, but another choice of orbitals often changes a share by 10 to 60% of itself, and typically moves a centre by 0.1 eV, or by 0.3 for an early metal's d and 0.7 for a metal's p."}, "notes": ["Our DFT code projects the states on free atoms' orbitals, made orthogonal by Löwdin's method, and our own script averages over energy, so counts and shares are approximate.", "A shell's centre is the mean energy of the middle 80% of its filled states, over all its element's atoms, and its marks are the means around their 10% and 90% points. Its count includes its share of the bonds, so a formally empty shell has one too.", "What a shell has below the lowest energy that is counted, as in the 2s bands of N, O and F, is left out, so its count can be short.", "Energies are from the valence-band top, and states are counted down to −12 eV. A shell may have gaps between its marks, so its centre is a mean and needn't be a level. Weight in a distant band can pull a mark far out, and the centre too.", "The shares of the highest filled and the lowest empty state are means over any states that are degenerate with them. Those within 0.3 eV can differ, since a flatter band nearby can outweigh that state.", "The rest of the states lies in shells that aren't named, such as most elements' outer s, or in no orbital, as between the atoms. Most metals' empty p shells aren't projected on, so their neighbours' counts and shares take in part of that weight.", "The d shell of La is wide enough to take in part of the neighbours' states, so its weight in the filled states can be too high.", "The f shell of La is empty in the free atom, so its count is mixed in from other states, and its weight in the filled states depends much on the projection.", "r²SCAN puts the empty f levels of La too low, so their share of the lowest empty states can be too high.", "The remaining notes are on the crystal's structure and ground state.", "The gap in r²SCAN is typically 20 to 30% too narrow, by our tests."], "values": {"filled_shells": {"N 2p": {"electrons_per_atom": 4.2, "centre_eV": -7.09, "lower_mark_eV": -7.3, "upper_mark_eV": -5.7}, "H 1s": {"electrons_per_atom": 0.4, "centre_eV": -7.18, "lower_mark_eV": -7.5, "upper_mark_eV": -6.6}, "La 5d": {"electrons_per_atom": 1.1, "centre_eV": -4.04, "lower_mark_eV": -7.8, "upper_mark_eV": -0.7}, "La 4f": {"electrons_per_atom": 0.2, "centre_eV": -2.38, "lower_mark_eV": -6.5, "upper_mark_eV": -0.3}, "S 3p": {"electrons_per_atom": 1.2, "centre_eV": -5.91, "lower_mark_eV": -6.5, "upper_mark_eV": -4.2}, "O 2p": {"electrons_per_atom": 4.8, "centre_eV": -2.6, "lower_mark_eV": -6.4, "upper_mark_eV": -0.3}}, "shares_within_0.3_eV_of_the_valence_band_top_percent": {"O 2p": 98, "the rest": 1}, "shares_within_0.3_eV_of_the_conduction_band_bottom_percent": {"La 4f": 97, "La 5d": 1, "O 2p": 1, "the rest": 1}, "shares_of_the_highest_filled_state_percent": {"O 2p": 99, "the rest": 1}, "shares_of_the_lowest_empty_state_percent": {"La 4f": 98, "La 5d": 1, "the rest": 1}}, "structure": {"cell": {"a": 7.118, "b": 5.442, "c": 9.283, "beta": 98.46}, "sites": [["N", "2e", 0.1899, 0.25, 0.2043], ["H", "2e", 0.182, 0.25, 0.3134], ["H", "2e", 0.3306, 0.25, 0.1886], ["H", "4f", 0.1221, 0.0982, 0.1571], ["La", "2e", 0.2992, 0.25, 0.726], ["S", "2e", 0.6943, 0.25, 0.0702], ["S", "2e", 0.7768, 0.25, 0.5675], ["O", "2e", 0.566, 0.25, 0.9316], ["O", "2e", 0.5866, 0.25, 0.1972], ["O", "2e", 0.5962, 0.25, 0.6276], ["O", "2e", 0.9364, 0.25, 0.6894], ["O", "4f", 0.1852, 0.5268, 0.9178], ["O", "4f", 0.2127, 0.5267, 0.521]], "relaxed_in": "r²SCAN", "starting_structure": "a calculated one from the Materials Project"}, "ground_state": {"method": "r²SCAN", "program": "our DFT code", "energy_above_hull_meV_per_atom": 0, "magnetic_order": "none"}, "run_times": {"this_property": ["Our DFT code, r²SCAN single point with density of states (32 atoms, 60 k-points, 480-point k-mesh for the density of states): 45 s on 16 vCPUs (AMD EPYC)."]}}